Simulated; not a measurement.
{"formula": "C9H14ClNO6", "space_group": "C2/c", "property": "effective masses", "method": {"name": "r²SCAN+rVV10 without spin–orbit coupling or phonons, as the bare bands' conductivity masses, averaged over each edge's carriers at 300 K", "program": "The DFT code and BoltzTraP2 26.3.1"}, "notes": ["A carrier's mass is the harmonic mean over directions.", "The distance to the next band is the least at one k-point, among the states within 0.1 eV of the edge.", "Values are capped at 50 mₑ. A heavier mass is only rough, and the interpolation's noise can make it far too light.", "Coordinates of k are in the reciprocal axes of the conventional cell.", "The remaining notes are on the crystal's structure and ground state.", "In a crystal of molecules, the gap in r²SCAN+rVV10 was typically 35 to 45% narrower than by G₀W₀ in our tests."], "caution": "Some of these results are doubtful; see the notes after them.", "values": {"electron_mass_mₑ": 5.5, "electron_masses_by_direction_mₑ": {"along b": 4.2, "at 16° from [10−1]": 5.0, "at 9° from [101]": 9.7}, "electron_density_of_states_mass_mₑ": 8.8, "effective_density_of_conduction_states_at_300_K_per_cm3": 6.6e+20, "conduction_bottom_at": "near k = (0.06, 1, −0.33)", "distance_to_the_next_conduction_band_eV": 0.0, "hole_mass_mₑ": 15, "hole_masses_by_direction_mₑ": {"along a": 5.4, "along b": "over 50", "normal to the ab plane": "over 50"}, "hole_density_of_states_mass_mₑ": 17, "effective_density_of_valence_states_at_300_K_per_cm3": 1.7e+21, "valence_top_at": "zone-boundary point k = (0.5, 0.5, 0)", "distance_to_the_next_valence_band_eV": 0.0}, "structure": {"cell": {"a": 8.297, "b": 10.429, "c": 13.087, "beta": 102.56}, "sites": [["C", "4e", 0, 0.0115, 0.25], ["C", "8f", 0.0789, 0.0527, 0.6818], ["C", "8f", 0.0823, 0.1865, 0.6844], ["C", "8f", 0.1564, 0.0277, 0.1114], ["C", "8f", 0.1707, 0.2717, 0.6243], ["H", "4e", 0, 0.1154, 0.25], ["H", "4e", 0, 0.6555, 0.25], ["H", "8f", 0.1096, 0.272, 0.5416], ["H", "8f", 0.0938, 0.4143, 0.1168], ["H", "8f", 0.1716, 0.2951, 0.0757], ["H", "8f", 0.1733, 0.3692, 0.6542], ["H", "8f", 0.204, 0.264, 0.3696], ["H", "8f", 0.2544, 0.0299, -0.008], ["O", "8f", 0.1438, 0.3849, 0.0595], ["O", "8f", 0.178, 0.1426, 0.129], ["O", "8f", 0.1915, 0.0318, 0.5312], ["N", "4e", 0, 0.7555, 0.25], ["Cl", "4e", 0, 0.4532, 0.25]], "relaxed_in": "r²SCAN+rVV10", "starting_structure": "a measured one from the Crystallography Open Database"}, "ground_state": {"method": "r²SCAN+rVV10", "program": "dft", "energy_above_hull_meV_per_atom": 127, "magnetic_order": "none"}, "notes_on_the_results": {"notes": ["Holes, whose edge lies at the zone-boundary point k = (0.5, 0.5, 0): 5.42 mₑ along a, 62 along b and 180 normal to the ab plane, with a harmonic mean of 14.5. Their density-of-states mass, with all bands and valleys, is 16.8 mₑ. At the edge's own wavevector, the next band lies 0.01 eV lower. Among the states within 0.1 eV of the edge, that vertical distance falls to zero.", "HSE06 puts the conduction bottom at Γ, so the electrons' masses may differ from these.", "The remaining notes are on the crystal's structure and ground state.", "Its volume ends 9% smaller than in the measured structure from which it began. The calculation leaves out thermal and zero-point expansion."], "on_the_method": {"known_error": "We have no test on crystals of molecules or on bands as narrow as its electrons' and holes', whose masses depend strongly on the functional, and whose real carriers often hop as small polarons."}}, "run_times": {"this_property": ["r²SCAN+rVV10 single point with band energies, 6 runs (62 atoms, 18 k-points): from 10 s (bands at 1 k-point) to 89 s (bands at 268 k-points) on 16 vCPUs (Intel Xeon), summing to 5.0 min.", "BoltzTraP2, band interpolation and Boltzmann transport (62 atoms, 10 bands, 332 irreducible k-points): 4 s on 4 vCPUs (AMD EPYC).", "Together these used 81 vCPU-minutes."]}}